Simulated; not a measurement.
{"formula": "Cs2CuBr2Cl2", "space_group": "Cmce", "property": "electric field gradients and quadrupole couplings", "method": {"name": "r²SCAN+U+rVV10 (U = 3 eV on Cu)", "program": "dft", "known_error": "In our tests on 74 crystals, none a known magnet or with a U, 83 quadrupole couplings lay typically 10% from the measured ones, but small ones can be far off, and in four salts with nearly degenerate d orbitals Fe's Mössbauer splittings were mostly 1.6 to 3 times too large."}, "notes": ["The gradients are for atoms at rest. Vzz is the tensor's principal value of largest size. A coupling is the size of eQVzz/h, for the isotope's tabulated quadrupole moment Q (Stone, IAEA, INDC(NDS)-0833, 2021).", "The gradients are those of the magnetic state, whose order, uneven filling of the orbitals or slight distortion can give a site a gradient or an asymmetry that the structure's symmetry forbids. Where it makes a site's atoms differ, the largest is given. An NQR line leaves out the hyperfine field of that order, which would split it.", "The remaining notes are on the crystal's structure and ground state.", "In our tests on five chlorides and bromides, the gap in r²SCAN with a U was up to 1.5 eV too narrow.", "r²SCAN+U+rVV10 can choose the wrong magnetic order, or give one to a crystal that really has none."], "caution": "The crystal's structure or ground state is in some doubt; see the notes after the results.", "values": {"sites": {"Cs": {"Vzz_1e21_V_per_m2": 1.81, "asymmetry": 0.02, "isotope": "133Cs", "quadrupole_coupling_size_MHz": 0.15, "highest_NQR_line_MHz": 0.032}, "Cu": {"Vzz_1e21_V_per_m2": -10.4, "asymmetry": 0.08, "Vzz_axis": "at 90° to its shortest bond (to Cl)", "isotope": "63Cu", "quadrupole_coupling_size_MHz": 55.1, "highest_NQR_line_MHz": 27.6}, "Br": {"Vzz_1e21_V_per_m2": 26.1, "asymmetry": 0.19, "isotope": "79Br", "quadrupole_coupling_size_MHz": 195, "highest_NQR_line_MHz": 98.0}, "Cl": {"Vzz_1e21_V_per_m2": 14.7, "asymmetry": 0.23, "isotope": "35Cl", "quadrupole_coupling_size_MHz": 29.1, "highest_NQR_line_MHz": 14.7}}}, "structure": {"cell": {"a": 16.795, "b": 7.397, "c": 7.398}, "sites": [["Cs", "8d", 0.3641, 0, 0], ["Cu", "4a", 0, 0, 0], ["Br", "8d", 0.1494, 0, 0], ["Cl", "8f", 0, 0.216, 0.216]], "relaxed_in": "r²SCAN+U+rVV10 (U = 3 eV on Cu)", "starting_structure": "a calculated one, made by putting other elements into a structure from the Materials Project or the Crystallography Open Database and relaxing it with the learned potential PET-OMat"}, "ground_state": {"method": "r²SCAN+U+rVV10", "program": "dft", "energy_above_hull_meV_per_atom": 0, "magnetic_order": "ferromagnetic", "kind_of_order_is_decided_in_this_method": false}, "notes_on_the_results": {"notes": ["Among the atoms of Cu, Vzz lies along 2 different directions.", "By Löwdin's projections, Cu's d orbitals hold 9.47 electrons, and dxy + dx²−y² − (dxz + dyz)/2 − dz² is −0.47, with z along the axis of Vzz. These counts move charge from anions to cations, so they compare only between sites with like neighbours, and to about 0.03 electron. A positive imbalance makes Vzz more positive, but uneven p orbitals, which aren't counted, often outweigh it.", "The remaining notes are on the crystal's structure and ground state.", "The magnetic order is undecided, since the lowest states are too close to rank with confidence.", "The electrons with a U may settle in several states, and this is the lowest that a search found in this cell."]}, "run_times": {"this_property": ["r²SCAN+U+rVV10 single point with electric field gradients (14 atoms, 96 k-points, spin-polarised): 19 s on 16 vCPUs (AMD EPYC).", "r²SCAN+U+rVV10 single point (14 atoms, 96 k-points, spin-polarised): 20 s on 16 vCPUs (AMD EPYC).", "Together these used 10 vCPU-minutes."]}}